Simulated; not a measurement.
{"formula": "Ca2Pd12P7", "space_group": "P-3", "property": "plasma frequency and Fermi velocity", "method": {"name": "r²SCAN", "program": "The DFT code and BoltzTraP2 26.3.1", "known_error": "In our tests on 28 metals, its plasma frequencies missed the measured ones by 13% in the median and were mostly too high, most of all in the magnets Fe and FeSn, at 1.7 and 2.6 times the measured."}, "notes": ["BoltzTraP2 interpolated the bands from 2608 irreducible k-points. The sums over the Fermi surface are at 300 K, without spin–orbit coupling. The plasma frequency is Drude's, unscreened. All electrons are taken to have one mean free path λ, which isn't calculated. Correlations that make electrons heavier are left out."], "values": {"plasma_frequency_eV": 2.56, "rms_fermi_velocity_1e5_m_per_s": 2.69, "resistivity_times_mean_free_path_1e-16_ohm_m2": 22.1, "lowest_plasma_frequency_eV": 2.31, "highest_plasma_frequency_eV": 3.0, "resistivity_times_mean_free_path_along_best_axis_1e-16_ohm_m2": 17.2, "resistivity_times_mean_free_path_along_worst_axis_1e-16_ohm_m2": 25.7}, "structure": {"cell": {"a": 9.726, "c": 4.001}, "sites": [["Ca", "2d", "1/3", "2/3", 0.2485], ["Pd", "6g", 0.0613, 0.4394, 0.7484], ["Pd", "6g", 0.1018, 0.2493, 0.2606], ["P", "1a", 0, 0, 0], ["P", "6g", 0.1188, 0.7058, 0.7475]], "relaxed_in": "r²SCAN", "starting_structure": "a calculated one from the Alexandria database"}, "ground_state": {"method": "r²SCAN", "program": "dft", "energy_above_hull_meV_per_atom": 25, "magnetic_order": "none"}, "notes_on_the_results": {"notes": ["The plasma frequency is 2.31 eV in the ab plane and 3.00 along c, with a root mean square of 2.56. On their own k-mesh, these sums have 0.54 states per eV and atom at the Fermi level.", "The resistivity times λ is 25.7 × 10⁻¹⁶ Ω m² in the ab plane and 17.2 along c, with a harmonic mean of 22.1."]}, "run_times": {"this_property": ["r²SCAN single point with band energies, 13 runs (21 atoms, 160 k-points): from 24 s (bands at 482 k-points) to 2.5 min (bands at 652 k-points) on 16 vCPUs, summing to 14 min.", "BoltzTraP2, band interpolation and Boltzmann transport, 5 runs (21 atoms): from 3 s (8 bands, 55 irreducible k-points) to 39 s (9 bands, 2,608 irreducible k-points) on 4 vCPUs (AMD EPYC), summing to 55 s.", "Together these used 3.8 vCPU-hours."]}}